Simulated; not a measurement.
{"formula": "V4Mo3Cr", "space_group": "P4/mmm", "property": "Bader charges", "method": {"name": "r²SCAN, with Bader's analysis of the density", "program": "our DFT code", "known_error": "In our tests on over 100 crystals, our DFT code's and VASP's mean charges of an element differed by 0.01 e in the median, and by about 0.3 e at most, in perchlorates, where our DFT code's match a calculation with all the electrons."}, "notes": ["Sites are numbered by element in the order of the structure's list, and are given only where an element's atoms differ by 0.05 e or more.", "A Bader charge is not an oxidation state: in a salt it's usually smaller, and in an alloy it also counts how the atoms share the space.", "Our own script averages the atoms' charges, and gives any maximum of the density on a bond between two like atoms of a non-metal or metalloid to those atoms.", "Electrons between the atoms, as in an electride, count as an atom's unless the density has a maximum there.", "The remaining notes are on the crystal's structure and ground state.", "r²SCAN puts the magnetic metals Cr, Fe and Co too low in energy beside many of their compounds, so one that has been made can seem unstable, most of all where that element is among its competing phases.", "r²SCAN can give a metal moments that are too large, or that the real one lacks, and can choose the wrong order."], "caution": "The crystal's structure or ground state is in some doubt; see the notes after the results.", "values": {"mean_charges_e": {"V": 0.59, "Mo": -0.67, "Cr": -0.35}, "charges_of_unlike_sites_e": {"V1": 0.64, "V2": 0.55}, "mean_basin_volumes_Å3": {"V": 11.0, "Mo": 17.8, "Cr": 14.3}}, "structure": {"cell": {"a": 3.03, "c": 12.145}, "sites": [["V", "2g", 0, 0, 0.1269], ["V", "2g", 0, 0, 0.3799], ["Mo", "1c", 0.5, 0.5, 0], ["Mo", "2h", 0.5, 0.5, 0.2535], ["Cr", "1d", 0.5, 0.5, 0.5]], "relaxed_in": "r²SCAN", "starting_structure": "a calculated one from the Alexandria database"}, "ground_state": {"method": "r²SCAN", "program": "our DFT code", "energy_above_hull_meV_per_atom": 34, "magnetic_order": "ferrimagnetic", "kind_of_order_is_decided_in_this_method": false}, "notes_on_the_results": {"notes": ["The remaining notes are on the crystal's structure and ground state.", "The magnetic order is undecided, since the lowest states are too close to rank with confidence."]}, "run_times": {"this_property": ["Our DFT code, r²SCAN single point with Bader charges (8 atoms, 784 k-points, spin-polarised): 95 s on 4 vCPUs (AMD EPYC)."]}}